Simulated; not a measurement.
{"formula": "MgGaCrS4", "space_group": "Imma", "property": "electric field gradients and quadrupole couplings", "method": {"name": "r²SCAN", "program": "dft", "known_error": "In our tests on 74 crystals, none a known magnet or with a U, 83 quadrupole couplings lay typically 10% from the measured ones, but small ones can be far off, and in four salts with nearly degenerate d orbitals Fe's Mössbauer splittings were mostly 1.6 to 3 times too large."}, "notes": ["The gradients are for atoms at rest. Vzz is the tensor's principal value of largest size. A coupling is the size of eQVzz/h, for the isotope's tabulated quadrupole moment Q (Stone, IAEA, INDC(NDS)-0833, 2021). A site's number counts its element's sites in the structure's order.", "The gradients are those of the magnetic state, whose order, uneven filling of the orbitals or slight distortion can give a site a gradient or an asymmetry that the structure's symmetry forbids. Where it makes a site's atoms differ, the largest is given. An NQR line leaves out the hyperfine field of that order, which would split it.", "The remaining notes are on the crystal's structure and ground state.", "r²SCAN can choose the wrong magnetic order, or give one to a crystal that really has none."], "caution": "Some of these results are doubtful; see the notes after them.", "structure": {"cell": {"a": 7.219, "b": 7.23, "c": 10.283}, "sites": [["Mg", "4e", 0, 0.25, 0.6262], ["Ga", "4c", 0.25, 0.25, 0.25], ["Cr", "4a", 0, 0, 0], ["S", "8h", 0, 0.0209, 0.2353], ["S", "8i", 0.2248, 0.25, 0.0103]], "relaxed_in": "r²SCAN", "starting_structure": "a calculated one from the Alexandria database"}, "values": {"sites": {"Mg": {"Vzz_1e21_V_per_m2": -0.064, "asymmetry": 0.15, "isotope": "25Mg", "quadrupole_coupling_size_MHz": 0.307, "highest_NQR_line_MHz": 0.092}, "Ga": {"Vzz_1e21_V_per_m2": -1.01, "asymmetry": 0.95, "Vzz_axis": "at 45° to its shortest bond (to S)", "isotope": "69Ga", "quadrupole_coupling_size_MHz": 4.16, "highest_NQR_line_MHz": 2.37}, "Cr": {"Vzz_1e21_V_per_m2": -0.89, "asymmetry": 0.34, "isotope": "53Cr", "quadrupole_coupling_size_MHz": 3.21, "highest_NQR_line_MHz": 1.64}, "S1": {"Vzz_1e21_V_per_m2": -2.23, "asymmetry": 0.39, "isotope": "33S", "quadrupole_coupling_size_MHz": 3.75, "highest_NQR_line_MHz": 1.92}, "S2": {"Vzz_1e21_V_per_m2": -1.65, "asymmetry": 0.94, "isotope": "33S", "quadrupole_coupling_size_MHz": 2.76, "highest_NQR_line_MHz": 1.57}}}, "ground_state": {"method": "r²SCAN", "program": "dft", "energy_above_hull_meV_per_atom": 60, "magnetic_order": "antiferromagnetic"}, "notes_on_the_results": {"notes": ["By Löwdin's projections, Ga's p orbital along the axis of Vzz holds 0.57 electrons, and the two across it 0.57 each on average. These counts move charge from anions to cations, so they compare only between sites with like neighbours, and to about 0.03 electron. In our tests an imbalance of under 0.2 electron followed the gradient poorly.", "Where the asymmetry is near 1, Vzz's sign and axis say little.", "The remaining notes are on the crystal's structure and ground state.", "Without a U, the gap in r²SCAN of a compound with moments on an open d shell can be several times too narrow."]}, "run_times": {"this_property": ["r²SCAN single point with electric field gradients (28 atoms, 72 k-points, spin-polarised): 33 s on 16 vCPUs (AMD EPYC).", "r²SCAN single point (28 atoms, 72 k-points, spin-polarised): 47 s on 16 vCPUs (AMD EPYC).", "Together these used 21 vCPU-minutes."]}}